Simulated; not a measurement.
{"formula": "C2H8CdCl2N4S2", "space_group": "Pmn2_1", "property": "spin–orbit splittings at the band edges", "method": {"name": "r²SCAN with spin–orbit coupling", "program": "dft", "known_error": "In our tests on 11 semiconductors with no atom heavier than tellurium, r²SCAN's split-off energies were typically 5% under the measured ones (in Carrier and Wei, arXiv:cond-mat/0403409), while its gaps are usually too narrow, and its spin splittings have had only one test against measurement (Sakano et al., arXiv:1205.3005)."}, "notes": ["The bands, and so the gap, were made self-consistent with spin–orbit coupling, with no atom moved.", "Coordinates of k are in the reciprocal axes of the conventional cell.", "The remaining notes are on the crystal's structure and ground state.", "In a crystal of molecules, the gap in r²SCAN+rVV10 was typically 35 to 45% narrower than by G₀W₀ in our tests."], "structure": {"cell": {"a": 13.219, "b": 5.758, "c": 6.183}, "sites": [["Cd", "2a", 0, 0.2391, -0.0136], ["C", "4b", 0.2382, 0.8385, 0.4241], ["N", "4b", 0.1412, 0.7806, 0.4353], ["N", "4b", 0.2374, 0.9387, 0.9324], ["H", "4b", 0.0879, 0.907, 0.4421], ["H", "4b", 0.1192, 0.6125, 0.4331], ["H", "4b", 0.1644, 0.8854, 0.922], ["H", "4b", 0.209, 0.1838, 0.4579], ["S", "4b", 0.1745, 0.3809, 0.8924], ["Cl", "2a", 0, 0.2654, 0.4057], ["Cl", "2a", 0, 0.8016, 0.9268]], "relaxed_in": "r²SCAN+rVV10", "starting_structure": "a measured one from the Crystallography Open Database"}, "values": {"r²SCAN_gap_without_the_coupling_eV": 3.91, "r²SCAN_gap_with_the_coupling_eV": 3.91, "valence_top_at": "zone-boundary point k = (0, 0.5, 0)", "conduction_bottom_at": "Γ", "valence_spin_splitting_meV": 0, "valence_spin_splitting_coefficient_α_eV_Å": "under 0.05", "conduction_spin_splitting_meV": 0, "conduction_spin_splitting_coefficient_α_eV_Å": "under 0.05"}, "ground_state": {"method": "r²SCAN+rVV10", "program": "dft", "energy_above_hull_meV_per_atom": 72, "magnetic_order": "none"}, "notes_on_the_results": {"notes": ["Without the coupling, neither edge is a threefold level that lies clear of the other bands, so no split-off energy is given.", "Spins at the valence edge: the band's two branches lie within 1 meV of each other. Near the zone-boundary point k = (0, 0.5, 0) they have no splitting that is linear in k, or one with a coefficient under 0.05 eV Å. The fit gives about 0.020, which is too small to be resolved here.", "Spins at the conduction edge: the band's two branches lie within 1 meV of each other. Near Γ they have no splitting that is linear in k, or one with a coefficient under 0.05 eV Å. The fit gives about 0.009, which is too small to be resolved here.", "The remaining notes are on the crystal's structure and ground state.", "Its volume ends 6% smaller than in the measured structure from which it began. The calculation leaves out thermal and zero-point expansion."]}, "run_times": {"this_property": ["r²SCAN single point (38 atoms, 24 k-points): 31 s on 4 vCPUs (Intel Xeon).", "r²SCAN single point (38 atoms, 80 k-points): 22 s on 16 vCPUs (Intel Xeon).", "r²SCAN single point with band energies, 2 runs (38 atoms, 24 k-points): 6 s (bands at 8 k-points) and 61 s (bands at 48 k-points) on 16 vCPUs.", "r²SCAN+SOC single point with band energies (38 atoms, 24 k-points, with a search for the band edges over many further k-points): 2.5 min on 16 vCPUs (Intel Xeon).", "Together these used 67 vCPU-minutes."]}}